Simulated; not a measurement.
{"formula": "MoIr", "space_group": "Pmma", "property": "surface energy and work function", "of": {"face": "(1 0 1)", "termination": "Mo, with Ir at 1.13 Å beneath it as cut"}, "method": {"name": "r²SCAN on a slab", "program": "dft", "known_error": "In our r²SCAN tests, work functions were 0.2 eV too low on average and up to 0.7 (37 faces of 16 crystals), and five elements' mean surface energies within 21% of measurement; compounds' are untested."}, "notes": ["The surface stress is rough: in our test on one face of a metal, it went from 0.8 to 1.9 N/m with the mesh and the thickness.", "The cut breaks 44.3 Mo–Ir (2.71 to 2.80 Å), 5.5 Ir–Ir (2.79 Å) and 5.5 Mo–Mo (2.76 Å) bonds per nm², for the two new faces together.", "The slab is bare and stoichiometric. A learned potential (PET-OMat) chose its cut and starting positions, from which r²SCAN relaxed it. A reconstruction may have been missed, and no other thickness was tried.", "The values leave out spin–orbit coupling."], "values": {"surface_energy_J_per_m2": 3.22, "work_function_eV": 4.42, "tensile_surface_stress_averaged_over_directions_N_per_m": 1.8, "outer_atoms_move_out_from_slab_middle_A": {"Mo": -0.25}}, "structure": {"cell": {"a": 4.43, "b": 2.76, "c": 4.819}, "sites": [["Mo", "2e", 0.25, 0, 0.1707], ["Ir", "2f", 0.25, 0.5, 0.6756]], "relaxed_in": "r²SCAN", "starting_structure": "a measured one from the Crystallography Open Database", "slab": {"atoms": 20, "thickness_A": 16.3, "surface_cell": {"a": 2.76, "b": 6.55, "gamma": 90.0}}}, "ground_state": {"method": "r²SCAN", "program": "dft", "energy_above_hull_meV_per_atom": 0, "magnetic_order": "none"}, "run_times": {"this_property": ["The learned potential PET-OMat, screening and relaxations of candidate slabs, 3 runs (at most 112 atoms): from 18 s (1 face) to 72 s (12 faces) on 16 vCPUs (Intel Xeon), summing to 1.9 min.", "r²SCAN relaxation in a fixed cell, 3 runs (cell with vacuum): from 39 s (12 atoms, 126 k-points, 3 steps) to 2.0 min (20 atoms, 84 k-points, 5 steps) on 16 vCPUs, summing to 3.9 min.", "r²SCAN single point, 3 runs (cell with vacuum): from 15 s (12 atoms, 260 k-points) to 43 s (20 atoms, 180 k-points) on 16 vCPUs, summing to 96 s.", "r²SCAN single point, 3 runs (4 atoms): from 22 s (3,640 k-points) to 97 s (3,600 k-points) on 4 vCPUs, summing to 3.0 min.", "Together these used 2.2 vCPU-hours.", "These runs were for 3 cuts of its faces together."]}}